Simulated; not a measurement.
{"formula": "Cu3MgCr4O12", "space_group": "Im-3", "property": "electric field gradients and quadrupole couplings", "method": {"name": "r²SCAN+U (U = 3 eV on Cu and 1 eV on Cr)", "program": "dft", "known_error": "In our tests on 74 crystals, none a known magnet or with a U, 83 quadrupole couplings lay typically 10% from the measured ones, but small ones can be far off, and in four salts with nearly degenerate d orbitals Fe's Mössbauer splittings were mostly 1.6 to 3 times too large."}, "notes": ["The gradients are for atoms at rest. Vzz is the tensor's principal value of largest size. A coupling is the size of eQVzz/h, for the isotope's tabulated quadrupole moment Q (Stone, IAEA, INDC(NDS)-0833, 2021).", "The gradients are those of the magnetic state, whose order, uneven filling of the orbitals or slight distortion can give a site a gradient or an asymmetry that the structure's symmetry forbids. Where it makes a site's atoms differ, the largest is given. An NQR line leaves out the hyperfine field of that order, which would split it.", "The remaining notes are on the crystal's structure and ground state.", "r²SCAN+U can choose the wrong magnetic order, or give one to a crystal that really has none."], "caution": "Some of these results are doubtful; see the notes after them.", "values": {"sites": {"Cu": {"Vzz_1e21_V_per_m2": -10.8, "asymmetry": 0.26, "Vzz_axis": "along ⟨100⟩", "isotope": "63Cu", "quadrupole_coupling_size_MHz": 57.6, "highest_NQR_line_MHz": 29.1}, "Mg": {"Vzz_1e21_V_per_m2": 0.0}, "Cr": {"Vzz_1e21_V_per_m2": 0.0}, "O": {"Vzz_1e21_V_per_m2": -7.65, "asymmetry": 0.76, "isotope": "17O", "quadrupole_coupling_size_MHz": 4.74, "highest_NQR_line_MHz": 1.3}}}, "structure": {"cell": {"a": 7.202}, "sites": [["Cu", "6b", 0, 0.5, 0.5], ["Mg", "2a", 0, 0, 0], ["Cr", "8c", 0.25, 0.25, 0.25], ["O", "24g", 0, 0.1727, 0.3059]], "relaxed_in": "r²SCAN+U (U = 3 eV on Cu and 1 eV on Cr)", "starting_structure": "a calculated one from the Alexandria database"}, "ground_state": {"method": "r²SCAN+U", "program": "dft", "energy_above_hull_meV_per_atom": 109, "magnetic_order": "antiferromagnetic"}, "notes_on_the_results": {"notes": ["By Löwdin's projections, Cu's d orbitals hold 9.26 electrons, and dxy + dx²−y² − (dxz + dyz)/2 − dz² is −0.64, with z along the axis of Vzz. These counts move charge from anions to cations, so they compare only between sites with like neighbours, and to about 0.03 electron. A positive imbalance makes Vzz more positive, but uneven p orbitals, which aren't counted, often outweigh it.", "At Cr, Vzz is under 0.005 in size, and is counted as zero.", "At O, a coarser mesh of k-points may change the gradient by up to a quarter, or by 0.04 × 10²¹ V/m² where it is small.", "The remaining notes are on the crystal's structure and ground state.", "The electrons with a U may settle in several states, and this is the lowest that a search found in this cell.", "The ground state's Fermi level lies about 0.2 eV below a gap of about 0.5 eV, with 2 holes between them for every 40 atoms.", "The crystal comes out as a metal with its U, which suits insulators: a U favours moments, and an order of charges or orbitals that would open a gap can be missed."]}, "run_times": {"this_property": ["r²SCAN+U single point with electric field gradients, 2 runs (40 atoms, spin-polarised): 19 s (250 k-points) and 22 s (128 k-points) on 16 vCPUs (AMD EPYC).", "r²SCAN+U single point (40 atoms, 250 k-points, spin-polarised): 50 s on 16 vCPUs (Intel Xeon).", "Together these used 24 vCPU-minutes."]}}